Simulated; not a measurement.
{"formula": "KAgCl2", "space_group": "Cmcm", "property": "relaxed structure and formation energy", "method": {"name": "r²SCAN+rVV10", "program": "dft"}, "notes": ["A learned potential took the relaxation's first steps, and DFT finished it. No distortion of lower symmetry was looked for, except any that an order of spins or orbitals brings, so the crystal may be unstable against one.", "The hull is built from a list of measured and predicted phases of these elements, in the same method. Most of those were relaxed by a learned potential and then loosely by DFT, which in a few left the potential's cell as it was.", "In our tests the cohesive energies of 22 transition metals missed by 0.4 eV per atom on average, and a compound carries its elements' errors in proportion.", "A label such as Cl1 counts that element's sites, in the structure's order.", "The formation energy is relative to bcc K, fcc Ag and Cl₂ molecules.", "r²SCAN+rVV10 puts Cu's and Ag's filled d levels too high, so such a compound's gap is typically 1 to 2 eV too narrow, and can close."], "caution": "Some of these results are doubtful; see the notes after them.", "structure": {"cell": {"a": 4.237, "b": 14.187, "c": 7.11}, "sites": [["K", "4c", 0, 0.393, 0.25], ["Ag", "4c", 0, 0.1349, 0.25], ["Cl", "4a", 0, 0, 0], ["Cl", "4c", 0, 0.7323, 0.25]], "relaxed_in": "r²SCAN+rVV10", "before_relaxation": {"source": "a calculated one, made by putting other elements into a structure from the Materials Project or the Crystallography Open Database and relaxing it with the learned potential PET-OMat", "space_group": "Cmcm", "cell": {"a": 4.295, "b": 14.441, "c": 7.513}, "sites": [["K", "4c", 0, 0.3915, 0.25], ["Ag", "4c", 0, 0.1294, 0.25], ["Cl", "4a", 0, 0, 0], ["Cl", "4c", 0, 0.7253, 0.25]]}}, "values": {"formation_energy_eV_per_atom": -1.446, "energy_above_hull_meV_per_atom": 34, "cohesive_energy_eV_per_atom": 3.13, "band_gap_eV": 2.61, "gap_is_direct": false, "least_direct_gap_eV": 2.78, "density_g_per_cm3": 3.39, "volume_Å3_per_atom": 26.71, "magnetic_order": "none", "dimensions_of_bonding": 3, "is_polar": false, "nearest_neighbours_Å": {"Ag–Cl": 2.53, "K–Cl": 3.11}, "neighbours": {"K": "6 Cl (2 at 3.11 and 4 at 3.15 Å) [KCl₆ trigonal prism]", "Ag": "4 Cl (2 at 2.53 and 2 at 2.61 Å) [AgCl₄, with angles of 86 and 114°]", "Cl1": "2 Ag at 2.61 Å (180° apart) and 4 K at 3.15 Å", "Cl2": "2 Ag at 2.53 Å (114° apart) and 2 K at 3.11 Å"}, "shortest_distances_of_other_pairs_Å": {"K–Ag": 3.66}, "lowest_mixture_of_other_formulas": [{"formula": "AgCl", "space_group": "Fm-3m", "share_of_atoms": 0.5, "formation_energy_eV_per_atom": -0.673, "structure_is_from": "the Materials Project"}, {"formula": "KCl", "space_group": "Fm-3m", "share_of_atoms": 0.5, "formation_energy_eV_per_atom": -2.288, "structure_is_from": "the Materials Project"}], "energy_above_that_mixture_meV_per_atom": 34}, "notes_on_the_results": {"notes": ["Through its 4 Cl, Ag shares corners with 4 Ag (Ag–Cl–Ag 114 to 180°). That count leaves out K.", "Another structure of this formula, one from Alexandria in space group P2_1/c, lies 18 meV per atom below the crystal. That structure has a formation energy of −1.465 eV per atom and 25.5 Å³ per atom, and is listed with 16 atoms in its primitive cell. On its own mesh of k-points, that structure's gap is 2.7 eV in r²SCAN+rVV10.", "No moments survive from a start with parallel spins.", "The band gap is indirect, from the zone-boundary point k = (0, 1, 0) to Γ. The least direct gap lies at Γ. Here k is in the reciprocal axes of the conventional cell."], "on_the_method": {"known_error": "On compounds with a large volume per atom in our tests, it missed measured formation enthalpies by 0.06 eV per atom and volumes by 1.7% on average. Its competing phases and elements may have used any of our builds. Put on one zero, their energies agreed within 0.13 meV per atom in nine of ten, but about one magnetic run in fifty ended in another state."}}, "run_times": {"relaxation_and_ground_state": ["The learned potential PET-MAD, first guess at the structure, which DFT may not use (8 atoms): 12 s on 4 vCPUs (AMD EPYC).", "r²SCAN+rVV10 single point, 2 runs (8 atoms): 21 s (48 k-points, spin-polarised) and 23 s (192 k-points) on 4 vCPUs (Intel Xeon).", "r²SCAN+rVV10 relaxation (8 atoms, 48 k-points, 5 steps): 20 s on 4 vCPUs (Intel Xeon).", "r²SCAN+rVV10 single point with band energies, 2 runs (8 atoms, 48 k-points): 10 s (bands at 8 k-points) and 21 s (bands at 71 k-points) on 4 vCPUs (Intel Xeon).", "Together these used 7.1 vCPU-minutes."]}}